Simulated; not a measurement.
{"series": "Ions by the loss of PF3 from IrH(PF3)ₙ, in the gas", "what_changes": "the number of PF3 ligands, n", "about": "These values are gathered from the members' own records, and the series may have further members that aren't given here. A pair of members is compared in the methods that have both. The methods disagree on it if two put it in opposite orders, each by more than any stated margin, and it's otherwise too close to tell if one is within that margin. Signs are counted likewise. A percentage is null where the mean size is within the margin. Agreement between methods doesn't show that they're right.", "quantities": [{"quantity": "the threshold at 0 K of dissociative attachment, with the electron on what is lost, in eV", "methods_and_checks": ["A threshold is the least energy that an electron has to bring for the parts at rest, with no barrier or resonance calculated, and a negative one means that the step gives out energy. Single points in PySCF, in a triple-zeta basis with diffuse functions (quadruple zeta for CCSD(T)), on ωB97X-D3(BJ) structures, with a shared spin–orbit shift and, unless the value is vertical, zero-point energy. A member may never have been made. Each ion has the lowest form that any start reached. Other isomers weren't searched for, and may lie lower. Thresholds of attachment aren't checked against measurements."], "members": [{"member": "e⁻ + IrH(PF3) → IrH + PF3⁻", "note": "ωB97M-V is 0.50 eV from CCSD(T) for this value, so the main value is unsure. The spin–orbit shift, which is only rough for a transition metal's ions, is 0.42 eV for this value.", "ωB97M-V": 2.39, "PBE0-D3(BJ)": 2.5, "r²SCAN-D4": 2.68, "B2GP-PLYP-D3(BJ)": 2.89, "CCSD(T)": 2.89}, {"member": "e⁻ + IrH(PF3)2 → IrH(PF3) + PF3⁻", "ωB97M-V": 2.32, "PBE0-D3(BJ)": 2.3, "r²SCAN-D4": 2.32, "B2GP-PLYP-D3(BJ)": 2.4}, {"member": "e⁻ + IrH(PF3)3 → IrH(PF3)2 + PF3⁻", "ωB97M-V": 2.52, "PBE0-D3(BJ)": 2.47, "r²SCAN-D4": 2.46, "B2GP-PLYP-D3(BJ)": 2.65}, {"member": "e⁻ + IrH(PF3)4 → IrH(PF3)3 + PF3⁻", "ωB97M-V": 2.22, "PBE0-D3(BJ)": 2.16, "r²SCAN-D4": 2.12, "B2GP-PLYP-D3(BJ)": 2.29}], "agreement": {"margin": 0.05, "all methods": {"on_each_member's_sign": {"agree": 4, "disagree": 0}, "on_each_pair's_order": {"agree": 5, "disagree": 1}}, "PBE0-D3(BJ) against ωB97M-V": {"on_each_member's_sign": {"agree": 4, "disagree": 0}, "on_each_pair's_order": {"agree": 5, "disagree": 0, "too_close_to_tell": 1}, "mean_difference": -0.005, "mean_absolute_difference_as_percent_of_the_mean_size": 2.5, "mean_absolute_difference_in_changes_between_members_as_percent_of_their_mean_size": 55.7}, "r²SCAN-D4 against ωB97M-V": {"on_each_member's_sign": {"agree": 4, "disagree": 0}, "on_each_pair's_order": {"agree": 5, "disagree": 1}, "mean_difference": 0.0325, "mean_absolute_difference_as_percent_of_the_mean_size": 4.8, "mean_absolute_difference_in_changes_between_members_as_percent_of_their_mean_size": 126.8}, "B2GP-PLYP-D3(BJ) against ωB97M-V": {"on_each_member's_sign": {"agree": 4, "disagree": 0}, "on_each_pair's_order": {"agree": 5, "disagree": 1}, "mean_difference": 0.195, "mean_absolute_difference_as_percent_of_the_mean_size": 8.3, "mean_absolute_difference_in_changes_between_members_as_percent_of_their_mean_size": 138.1}}}, {"quantity": "the threshold at 0 K of dissociative ionisation, in eV", "methods_and_checks": ["A threshold is the least energy that an electron has to bring for the parts at rest, with no barrier or resonance calculated, and a negative one means that the step gives out energy. Single points in PySCF, in a triple-zeta basis with diffuse functions (quadruple zeta for CCSD(T)), on ωB97X-D3(BJ) structures, with a shared spin–orbit shift and, unless the value is vertical, zero-point energy. A member may never have been made. Each ion has the lowest form that any start reached. Other isomers weren't searched for, and may lie lower. The check that follows covers only the members that are marked as within it. On 16 measured thresholds of dissociative ionisation (of halomethanes, three hydrides and three carbonyls), ωB97M-V is off by a mean of 0.25 eV (2.1%), which passes the limit of 3% that was set beforehand, as do its trends."], "members": [{"member": "e⁻ + IrH(PF3) → IrH⁺ + PF3 + 2 e⁻", "note": "The spin–orbit shift, which is only rough for a transition metal's ions, is 0.40 eV for this value.", "ωB97M-V": 10.84, "PBE0-D3(BJ)": 11.11, "r²SCAN-D4": 11.35, "B2GP-PLYP-D3(BJ)": 11.37, "CCSD(T)": 11.18}, {"member": "e⁻ + IrH(PF3)2 → IrH(PF3)⁺ + PF3 + 2 e⁻", "ωB97M-V": 9.78, "PBE0-D3(BJ)": 10.0, "r²SCAN-D4": 10.1, "B2GP-PLYP-D3(BJ)": 10.16}, {"member": "e⁻ + IrH(PF3)3 → IrH(PF3)2⁺ + PF3 + 2 e⁻", "ωB97M-V": 10.01, "PBE0-D3(BJ)": 10.2, "r²SCAN-D4": 10.31, "B2GP-PLYP-D3(BJ)": 10.46}, {"member": "e⁻ + IrH(PF3)4 → IrH(PF3)3⁺ + PF3 + 2 e⁻", "ωB97M-V": 10.11, "PBE0-D3(BJ)": 10.25, "r²SCAN-D4": 10.3, "B2GP-PLYP-D3(BJ)": 10.52}], "agreement": {"margin": 0.05, "all methods": {"on_each_member's_sign": {"agree": 4, "disagree": 0}, "on_each_pair's_order": {"agree": 5, "disagree": 0, "too_close_to_tell": 1}}, "PBE0-D3(BJ) against ωB97M-V": {"on_each_member's_sign": {"agree": 4, "disagree": 0}, "on_each_pair's_order": {"agree": 5, "disagree": 0, "too_close_to_tell": 1}, "mean_difference": 0.205, "mean_absolute_difference_as_percent_of_the_mean_size": 2.0, "mean_absolute_difference_in_changes_between_members_as_percent_of_their_mean_size": 12.8}, "r²SCAN-D4 against ωB97M-V": {"on_each_member's_sign": {"agree": 4, "disagree": 0}, "on_each_pair's_order": {"agree": 5, "disagree": 0, "too_close_to_tell": 1}, "mean_difference": 0.33, "mean_absolute_difference_as_percent_of_the_mean_size": 3.2, "mean_absolute_difference_in_changes_between_members_as_percent_of_their_mean_size": 29.9}, "B2GP-PLYP-D3(BJ) against ωB97M-V": {"on_each_member's_sign": {"agree": 4, "disagree": 0}, "on_each_pair's_order": {"agree": 6, "disagree": 0}, "mean_difference": 0.443, "mean_absolute_difference_as_percent_of_the_mean_size": 4.3, "mean_absolute_difference_in_changes_between_members_as_percent_of_their_mean_size": 14.9}}}, {"quantity": "the threshold at 0 K of dissociative attachment, with the electron on what remains, in eV", "methods_and_checks": ["A threshold is the least energy that an electron has to bring for the parts at rest, with no barrier or resonance calculated, and a negative one means that the step gives out energy. Single points in PySCF, in a triple-zeta basis with diffuse functions (quadruple zeta for CCSD(T)), on ωB97X-D3(BJ) structures, with a shared spin–orbit shift and, unless the value is vertical, zero-point energy. A member may never have been made. Each ion has the lowest form that any start reached. Other isomers weren't searched for, and may lie lower. Thresholds of attachment aren't checked against measurements."], "members": [{"member": "e⁻ + IrH(PF3) → IrH⁻ + PF3", "note": "The spin–orbit shift, which is only rough for a transition metal's ions, is 0.31 eV for this value. In the reference determinant of B2GP-PLYP-D3(BJ), IrH⁻ is a mixture of spins (⟨S²⟩ is 1.06, against 0.75 for a pure doublet), which makes B2GP-PLYP-D3(BJ) less sure.", "ωB97M-V": 0.89, "PBE0-D3(BJ)": 1.11, "r²SCAN-D4": 1.21, "B2GP-PLYP-D3(BJ)": 1.37, "CCSD(T)": 1.02}, {"member": "e⁻ + IrH(PF3)2 → IrH(PF3)⁻ + PF3", "note": "The spin–orbit shift, which is only rough for a transition metal's ions, is 0.31 eV for this value.", "ωB97M-V": -0.37, "PBE0-D3(BJ)": -0.1, "r²SCAN-D4": -0.04, "B2GP-PLYP-D3(BJ)": -0.16}, {"member": "e⁻ + IrH(PF3)3 → IrH(PF3)2⁻ + PF3", "ωB97M-V": 0.05, "PBE0-D3(BJ)": 0.14, "r²SCAN-D4": 0.07, "B2GP-PLYP-D3(BJ)": 0.11}, {"member": "e⁻ + IrH(PF3)4 → IrH(PF3)3⁻ + PF3", "ωB97M-V": -0.29, "PBE0-D3(BJ)": -0.23, "r²SCAN-D4": -0.31, "B2GP-PLYP-D3(BJ)": -0.19}], "agreement": {"margin": 0.05, "all methods": {"on_each_member's_sign": {"agree": 2, "disagree": 0, "too_close_to_tell": 2}, "on_each_pair's_order": {"agree": 5, "disagree": 1}}, "PBE0-D3(BJ) against ωB97M-V": {"on_each_member's_sign": {"agree": 3, "disagree": 0, "too_close_to_tell": 1}, "on_each_pair's_order": {"agree": 5, "disagree": 1}, "mean_difference": 0.16, "mean_absolute_difference_as_percent_of_the_mean_size": 40.0, "mean_absolute_difference_in_changes_between_members_as_percent_of_their_mean_size": 18.4}, "r²SCAN-D4 against ωB97M-V": {"on_each_member's_sign": {"agree": 2, "disagree": 0, "too_close_to_tell": 2}, "on_each_pair's_order": {"agree": 5, "disagree": 1}, "mean_difference": 0.162, "mean_absolute_difference_as_percent_of_the_mean_size": 43.1, "mean_absolute_difference_in_changes_between_members_as_percent_of_their_mean_size": 32.8}, "B2GP-PLYP-D3(BJ) against ωB97M-V": {"on_each_member's_sign": {"agree": 3, "disagree": 0, "too_close_to_tell": 1}, "on_each_pair's_order": {"agree": 5, "disagree": 0, "too_close_to_tell": 1}, "mean_difference": 0.213, "mean_absolute_difference_as_percent_of_the_mean_size": 53.1, "mean_absolute_difference_in_changes_between_members_as_percent_of_their_mean_size": 33.3}}}]}